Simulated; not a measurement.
{"material": "amorphous Si₆₃Mg₂₄La₁₃ oxynitride with 38% N", "family": "silicate, aluminate and oxynitride glasses", "design": {"Al": 0, "Mg": 24, "Sr": 0, "La": 13, "Y": 0, "Sc": 0, "Ta": 0, "Ti": 0, "nitrogen": 38}, "nominal_atomic_percent": {"Si": 25.99, "Mg": 9.9, "La": 5.36, "O": 36.43, "N": 22.33}, "method": "A learned potential (a NEP fitted to r²SCAN) cooled 16 melts of about 401 atoms from 4040 K at 7 K/ps in LAMMPS. Anions were kept from pairing in the melts, and any percentage of N in the name is of the anions. The densities and neighbours are the potential's, at 300 K, over the 16 that stayed amorphous. The mean coordination counts the anions around a cation, which lie within 3.2 Å of La, 2.7 Å of Mg and 2.1 Å of Si, or 0.1 Å more for nitrogen. The neighbours are counted in the same way. The rest are means over small cells, which the potential quenched faster. r²SCAN in the DFT code relaxed the atoms without spin, in a cell whose volume the potential had set, and HSE06 was run on the result. A gap lies between a cell's highest filled and lowest empty levels at Γ, so tail and defect states count. The formation energy is from the elements' crystals and O₂ and N₂ molecules, with no correction. The quench is many orders of magnitude faster than any real melt's, and the glass has no hydrogen or pores, so a deposited film may be denser or lighter. This composition may crystallise, unmix or lose nitrogen when it is really melted.", "check_against_measurements": {"summary": "This method's density was compared with 56 measurements on bulk silicate, aluminate and oxynitride glasses, of which 23 were new after the potential's last refit. It was 4% low on average and 11% low at worst, in the only glass with Ta, and a change between two glasses was off by 3.7% (root mean square). Only one glass had Ti, and every one with nitrogen also had Mg, Sr, Sc, Y or La. The number density is the same quantity over the known mean mass, so it has the same errors. No deposited film was compared, and nor was any gap, formation energy or coordination number.", "properties": {"density": {"bar": "met", "least_change_taken_as_resolved": "8%"}, "number density": {"bar": "met", "least_change_taken_as_resolved": "8%"}}}, "density_g_per_cm3": {"mean": 3.405, "standard_error": 0.013}, "atoms_per_nm3": {"mean": 78.586, "standard_error": 0.315}, "mean_coordination": {"mean": 4.611, "standard_error": 0.013}, "formation_energy_ev_per_atom": {"mean": -2.276, "standard_error": 0.011}, "r2scan_gap_ev": {"mean": 3.388, "standard_error": 0.13}, "hse06_gap_ev": {"mean": 4.354, "standard_error": 0.131}, "each_glass_density_g_per_cm3": [3.476, 3.39, 3.432, 3.487, 3.458, 3.388, 3.442, 3.443, 3.387, 3.331, 3.454, 3.314, 3.345, 3.413, 3.368, 3.356], "neighbours": {"La": {"O": {"number": 4.971, "distance_angstrom": 2.595}, "N": {"number": 2.242, "distance_angstrom": 2.716}}, "Mg": {"O": {"number": 3.353, "distance_angstrom": 2.101}, "N": {"number": 1.443, "distance_angstrom": 2.223}}, "Si": {"O": {"number": 1.978, "distance_angstrom": 1.656}, "N": {"number": 2.027, "distance_angstrom": 1.725}}}, "small_cells": {"asked": 6, "relaxed": 6, "with_hse06": 6, "whose_relaxation_ended_early": 0, "with_crystalline_order": 0}, "run_times": ["a learned potential's quench at 7 K/ps in LAMMPS, 4 melts to a run, 4 runs (398 to 402 atoms): 3,712 to 5,702 s each on 4 vCPUs (AMD EPYC, Intel Xeon).", "a learned potential's quench of 6 small cells in LAMMPS (80 atoms): 349 s on 4 vCPUs (AMD EPYC).", "r²SCAN relaxation, 6 runs (78 to 80 atoms): 30 to 137 s each on 16 vCPUs (AMD EPYC, Intel Xeon).", "r²SCAN single point, 6 runs (78 to 80 atoms): 6 to 21 s each on 16 vCPUs (AMD EPYC, Intel Xeon).", "HSE06 single point, 6 runs (78 to 80 atoms): 13 to 31 s each on 16 vCPUs (AMD EPYC, Intel Xeon)."]}